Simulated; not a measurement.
{"formula": "SrAg2", "space_group": "P6/mmm", "property": "optical response and colour of a metal", "method": {"name": "r²SCAN", "program": "dft", "known_error": "In our tests on 21 metals, its reflectance near 633 nm missed the measured one by 4 percentage points in the median, but by 19 to 28 in copper, TiN and AuAl₂, and in an earlier test by 38 in VN."}, "notes": ["The spectrum is that of independent particles, without local fields or spin–orbit coupling. The free electrons' damping isn't calculated, but taken as 0.1 eV. The transitions between bands are smeared by 0.1 eV, and their lifetimes, which would smooth peaks and dips, are left out.", "A reflectance is a flat surface's at normal incidence, and the colour is that of its mirror reflection in daylight. They and ε are means over polarisations. The film is free-standing and has that mean ε, and the sunlight is AM1.5G. The sphere is far smaller than the wavelength, and a value for a range is a mean over photon energy.", "r²SCAN puts the filled d bands of Ag too high, so any transitions from them begin too low, in a true metal by some tenths of an eV.", "The lowest plasmon is taken as the first energy at which ε₁ rises through zero with an ε₂ under 2, or under 5 if that zero is sharp. The strongest peak of energy loss can lie far higher."], "structure": {"cell": {"a": 4.76, "c": 4.073}, "sites": [["Sr", "1a", 0, 0, 0], ["Ag", "2d", "1/3", "2/3", 0.5]], "relaxed_in": "r²SCAN", "starting_structure": "a calculated one from the Alexandria database"}, "values": {"unscreened_plasma_energy_of_free_electrons_eV": 5.22, "least_unscreened_plasma_energy_over_polarisations_eV": 4.26, "polarisation_of_plasmon_and_onset": "across c", "lowest_plasmon_eV": 4.17, "interband_onset_eV": null, "width_of_clear_window_above_plasmon_eV": 0.0, "reflectance_percent": {"450 nm": 62, "550 nm": 67, "633 nm": 62, "650 nm": 61}, "permittivity_at_633_nm": {"ε1": -8.8, "ε2": 14}, "interband_ε2": {"0.5 eV": 43, "0.75 eV": 14, "1 eV": 6.5, "1.25 eV": 12, "1.5 eV": 19, "2 eV": 13, "3 eV": 5.0, "5 eV": 3.5}, "plasmonic_quality_−ε1/ε2_at_633_nm": 0.65, "colour_CIELAB": {"L*": 85, "a*": -3, "b*": 3, "C*": 4}, "sunlight_absorbed_by_an_opaque_piece_percent": 35, "daylight_through_a_10_nm_film_percent": 39, "width_of_hyperbolic_range_eV": 0.0, "absorption_of_a_small_sphere_in_water_um2_per_um3": {"400 to 700 nm": 30, "700 to 1350 nm": 9.1}, "mean_interband_ε2_from_800_to_2500_nm": 17}, "ground_state": {"method": "r²SCAN", "program": "dft", "energy_above_hull_meV_per_atom": 15, "magnetic_order": "none"}, "notes_on_the_results": {"notes": ["The free electrons' plasma energy is 5.22 eV (5.6 across c and 4.3 along c). The plasmon is given for light polarised across c, where the crystal conducts best. That polarisation's ε₁ first rises through zero at 1.22 eV, but with an ε₂ of 16 that is too damped to count as a plasmon. The lowest zero that is sharp, or has little loss, is the plasmon at 4.17 eV. By axis, the lowest plasmons are: 4.17 eV (a zero at 1.22 eV is too damped) across c and 7.47 eV (a zero at 1.49 eV is too damped) along c.", "Up to 8 eV, the mean ε₂ of the transitions between bands has local peaks of 42 at 0.5 eV, 21 at 1.4 eV and 3.5 at 5.0 eV. For light polarised across c, the ε₂ of the transitions between bands is already over 1 at 0.3 eV, the lowest energy that is looked at, so no onset is given. It is over 1 at the plasmon, so no clear window, in which it would stay under 1, opens there.", "At 633 nm, by axis, ε is −14 + 14i across c and 2.6 + 12i along c. Depending on the polarisation, it reflects 72% across c and 42% along c, a contrast of 30 points.", "Between 0.5 and 5 eV, a small sphere of it in water absorbs with its most prominent peak at 3.44 eV, where its cross-section for each volume is 143 μm² per μm³ and ε is −2.9 + 1.9i for the polarisation that absorbs most. The sphere's plasmon needs ε₁ near −3.5 and a small ε₂.", "From 5.04 eV to 6.76 eV, ε₁ is negative for one polarisation and positive for another, and that is the widest of several such stretches. But to count as hyperbolic it has to be larger in size than ε₂ in both, and no such range is 0.05 eV wide. Within that stretch it comes nearest at 6.04 eV, where ε is −0.49 + 2.4i across c and 0.67 + 3.1i along c.", "The remaining notes are on the crystal's structure and ground state.", "The crystal lies 15 meV per atom above another structure of this formula, a measured one (COD 1509720) in space group Imma."]}, "run_times": {"this_property": ["r²SCAN single point with independent-particle optics (3 atoms, 891 k-points, 53 bands, k·p interpolation between the k-points): 24 s on 4 vCPUs (AMD EPYC)."]}}